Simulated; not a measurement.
{"material": "amorphous TiO₂ on monolayer MoTe₂", "family": "amorphous insulators on monolayer channels", "design": {"channel": "MoTe2", "host": "Ti", "guest": null, "share": 0.4, "nitrogen": 0}, "what": "one periodic stack of amorphous TiO₂ and monolayer MoTe₂, with two interfaces", "formula": "Mo12Ti47H8O98Te24", "method": "A stack is periodic, with one perfect trigonal prismatic sheet of 12 formula units between the two faces of a film of the insulator. The film was melted and quenched alone by the learned potential PET-MAD, with every mass set to 25 u, and four hydrogens on each face, which extra anions balance (two H₂O in an oxide). Restraints kept it within 21 Å, the anions apart, and each hydrogen on an anion near its face. That potential, with D3's dispersion, laid the sheet on the film and set the stack's height. Then r²SCAN+rVV10 relaxed its atoms for up to about eight steps at Γ, and r²SCAN at one other k-point lined up the sheet and the film's middle by the potentials at their atoms. The insulator's edges are medians over 6 cells of the glass alone, which PET-MAD quenched and r²SCAN relaxed. They are from PBE0 with 1/ε∞ of exact exchange, in one snapshot of PET-MAD's zero-point and 300 K vibrations. The sheet is cut from the 2H crystal, as r²SCAN+rVV10 relaxes that. Its edges are the free sheet's in HSE06, each moved as spin–orbit coupling moves r²SCAN's. The code is our DFT code, but for the crystal, the spin–orbit shifts and the glass's ε∞, which are VASP's.", "check_against_measurements": {"summary": "This method failed its check, against 20 barriers for holes by photoemission on MoS₂ and WS₂ of one or more layers. A change of insulator was 1.31 eV off (root mean square), where 0.5 was allowed and predicting no change gives 1.28. The values were 1.0 eV off, and the worst, one each of TiO₂ and ZnO, 2.5 eV. Three changes of channel on silica were 0.95 eV off, against 0.57. Six conduction edges by internal photoemission were from 0.4 eV too low to 1.4 eV too high. These figures are from before hydrogen was tethered to the anions in the melt. The channel's gap, which the barrier for electrons subtracts, is unchecked, as are the density, the permittivity and the bonds.", "properties": {}}, "caveats": ["The barriers rest on the dipoles of the film's faces, which the potential and the assumed amount of hydrogen set, and the standard errors leave that out. The potential feels no long-range field, and nothing keeps a film unpolarised. So a stack's barriers are for the film's middle, between faces whose own can differ by 2 eV. An insulator that is grown on a sheet may meet it quite differently, and its screening of the sheet's gap isn't included.", "A stack has a gap if r²SCAN gives it over 0.3 eV at its one k-point. The others are averaged in, and the mean is unsound if they are the majority.", "By our own rule, a cell is partly crystallised if its cations' strongest Bragg peak is over half a perfect crystal's. Glassy ones have 0.15 to 0.4 of it, and some lie between.", "The hybrid's gaps of these glasses can miss those of real films by about 2 eV either way. Silica's is 9.9 eV against a measured 8.9 (Afanas'ev and Stesmans, 2000).", "The quick quench leaves defects in some films, such as molecules of water, or silicon with under four anions."], "this_stack": {"electron_barrier_ev": -0.166, "hole_barrier_ev": 3.454, "r2scan_gap_at_one_k_point_ev": 0.866}, "mean_of_all_stacks": {"electron_barrier_ev": -0.216, "hole_barrier_ev": 3.503, "percent_with_a_gap": 81.25}, "partly_crystallised": false, "strongest_bragg_peak_of_the_cations": 0.15, "closest_pair_across_without_hydrogen": {"atoms": "Te–O", "angstrom": 3.01}, "hydrogens_on_no_anion": 0, "quench_ps": 14.4, "structure_from_learned_potential": {"lattice_angstrom": [[12.271, 0.0, 0.0], [-6.135, 10.627, 0.0], [0.0, 0.0, 24.679]], "sites_fractional": [["Mo", 0.1735, 0.6738, 0.0781], ["Te", 0.8382, 0.3415, 0.0016], ["Te", 0.8369, 0.3381, 0.1482], ["Mo", 0.3377, 0.0067, 0.0752], ["Te", 0.0085, 0.6727, 0.0057], ["Te", 0.0036, 0.6733, 0.1493], ["Mo", 0.173, 0.1735, 0.0742], ["Te", 0.8383, 0.8384, 0.0017], ["Te", 0.8369, 0.8402, 0.1471], ["Mo", 0.3376, 0.5058, 0.0753], ["Te", 0.006, 0.1749, 0.0012], ["Te", 0.0069, 0.1748, 0.1454], ["Mo", 0.5043, 0.8393, 0.074], ["Te", 0.1714, 0.5092, 0.0037], ["Te", 0.171, 0.5042, 0.1492], ["Mo", 0.5038, 0.3393, 0.0757], ["Te", 0.1711, 0.0057, 0.0018], ["Te", 0.1717, 0.0077, 0.1481], ["Mo", 0.6706, 0.6725, 0.0746], ["Te", 0.3393, 0.3406, 0.0021], ["Te", 0.3374, 0.3392, 0.1482], ["Mo", 0.8384, 0.0068, 0.0734], ["Te", 0.5034, 0.6714, 0.0011], ["Te", 0.5048, 0.6734, 0.1473], ["Mo", 0.6712, 0.1739, 0.0738], ["Te", 0.3359, 0.8383, 0.0028], ["Te", 0.3413, 0.8424, 0.1487], ["Mo", 0.8372, 0.5054, 0.0761], ["Te", 0.5032, 0.1729, 0.0017], ["Te", 0.5054, 0.1732, 0.1478], ["Mo", 0.0053, 0.8408, 0.0756], ["Te", 0.6701, 0.5044, 0.0031], ["Te", 0.6707, 0.507, 0.1482], ["Mo", 0.0043, 0.3412, 0.0748], ["Te", 0.6711, 0.0061, 0.0011], ["Te", 0.6705, 0.0065, 0.1455], ["O", 0.5039, 0.8221, 0.374], ["O", 0.7359, 0.0016, 0.744], ["Ti", 0.2478, 0.3702, 0.841], ["O", 0.0937, 0.7967, 0.461], ["O", 0.0535, 0.7308, 0.7208], ["O", 0.9565, 0.1856, 0.5906], ["O", 0.1741, 0.1722, 0.7489], ["O", 0.9183, 0.5575, 0.5125], ["Ti", 0.6213, 0.7643, 0.3745], ["O", 0.3673, 0.292, 0.6687], ["O", 0.2483, 0.6011, 0.751], ["Ti", 0.1404, 0.0949, 0.4561], ["Ti", 0.6388, 0.4879, 0.3681], ["O", 0.7048, 0.4743, 0.3045], ["O", 0.2937, 0.4566, 0.4762], ["Ti", 0.1266, 0.4333, 0.736], ["O", 0.3718, 0.9079, 0.5601], ["Ti", 0.9284, 0.6705, 0.4655], ["O", 0.2057, 0.0908, 0.5221], ["O", 0.5398, 0.1195, 0.8043], ["O", 0.976, 0.2544, 0.2831], ["O", 0.3232, 0.9086, 0.4584], ["O", 0.0598, 0.415, 0.5061], ["O", 0.7514, 0.9135, 0.3455], ["Ti", 0.6557, 0.4355, 0.6916], ["Ti", 0.3825, 0.4499, 0.5376], ["Ti", 0.5567, 0.9497, 0.5462], ["O", 0.826, 0.4551, 0.7977], ["O", 0.8316, 0.0628, 0.45], ["O", 0.6913, 0.9529, 0.8411], ["Ti", 0.7546, 0.1477, 0.4228], ["Ti", 0.0982, 0.3006, 0.63], ["O", 0.2621, 0.8506, 0.6602], ["O", 0.9461, 0.5509, 0.4135], ["O", 0.6587, 0.736, 0.5432], ["O", 0.4043, 0.6142, 0.5472], ["O", 0.8503, 0.7423, 0.5075], ["O", 0.0588, 0.3549, 0.3989], ["O", 0.7508, 0.5815, 0.4357], ["O", 0.4781, 0.6921, 0.8082], ["Ti", 0.9963, 0.9677, 0.6462], ["Ti", 0.4633, 0.9082, 0.421], ["Ti", 0.915, 0.5748, 0.742], ["Ti", 0.0891, 0.7677, 0.6403], ["Ti", 0.3756, 0.6447, 0.4708], ["O", 0.1783, 0.6607, 0.5305], ["O", 0.2786, 0.8506, 0.7836], ["O", 0.4206, 0.3061, 0.5492], ["O", 0.628, 0.6322, 0.3477], ["O", 0.8639, 0.3799, 0.5842], ["Ti", 0.6697, 0.6674, 0.4781], ["O", 0.3154, 0.056, 0.7421], ["O", 0.2139, 0.0395, 0.4032], ["O", 0.2033, 0.2098, 0.862], ["Ti", 0.7794, 0.4119, 0.4546], ["O", 0.6619, 0.3583, 0.8667], ["Ti", 0.39, 0.9873, 0.6277], ["Ti", 0.8945, 0.0719, 0.5387], ["Ti", 0.0316, 0.5135, 0.5544], ["O", 0.9763, 0.0883, 0.3555], ["O", 0.6092, 0.3405, 0.6253], ["Ti", 0.1199, 0.3379, 0.4638], ["Ti", 0.4407, 0.007, 0.7543], ["O", 0.6384, 0.5676, 0.8333], ["Ti", 0.8722, 0.9693, 0.4054], ["O", 0.7789, 0.6102, 0.7161], ["O", 0.6922, 0.7444, 0.6417], ["O", 0.8565, 0.6224, 0.9086], ["O", 0.1196, 0.3664, 0.8015], ["O", 0.9879, 0.9549, 0.4454], ["Ti", 0.7831, 0.7607, 0.701], ["O", 0.0473, 0.1762, 0.4934], ["Ti", 0.6033, 0.4281, 0.5585], ["Ti", 0.9176, 0.3822, 0.6596], ["Ti", 0.2556, 0.1385, 0.6955], ["O", 0.6749, 0.36, 0.4008], ["Ti", 0.8128, 0.0895, 0.8029], ["O", 0.7276, 0.0237, 0.5408], ["O", 0.8206, 0.4591, 0.6845], ["O", 0.7337, 0.5749, 0.5855], ["O", 0.571, 0.0983, 0.5787], ["Ti", 0.1623, 0.8887, 0.7534], ["O", 0.9241, 0.7849, 0.6383], ["O", 0.9978, 0.289, 0.6913], ["O", 0.1222, 0.9534, 0.686], ["O", 0.9084, 0.9471, 0.577], ["O", 0.4981, 0.0459, 0.6864], ["Ti", 0.5266, 0.6959, 0.6076], ["O", 0.2816, 0.4759, 0.8975], ["O", 0.8256, 0.2941, 0.4582], ["O", 0.2898, 0.1755, 0.304], ["O", 0.4814, 0.8742, 0.7611], ["O", 0.375, 0.9479, 0.3616], ["Ti", 0.8622, 0.0965, 0.3104], ["O", 0.2469, 0.3804, 0.3198], ["O", 0.5148, 0.6535, 0.4397], ["Ti", 0.5369, 0.58, 0.7864], ["O", 0.3237, 0.0916, 0.6223], ["O", 0.8959, 0.9359, 0.7019], ["O", 0.441, 0.6343, 0.6689], ["Ti", 0.6194, 0.8601, 0.7813], ["O", 0.5484, 0.5028, 0.503], ["O", 0.0318, 0.612, 0.6203], ["O", 0.6139, 0.3242, 0.7429], ["O", 0.2321, 0.4057, 0.686], ["O", 0.1042, 0.5247, 0.3209], ["O", 0.2842, 0.6907, 0.8652], ["Ti", 0.0956, 0.3727, 0.3266], ["O", 0.4716, 0.8246, 0.4863], ["O", 0.7618, 0.2351, 0.6591], ["O", 0.1237, 0.8449, 0.5723], ["Ti", 0.2757, 0.1889, 0.5803], ["O", 0.5424, 0.5037, 0.7167], ["Ti", 0.3399, 0.727, 0.7934], ["Ti", 0.1058, 0.6032, 0.3836], ["O", 0.8164, 0.0086, 0.2463], ["O", 0.767, 0.1483, 0.3507], ["Ti", 0.4046, 0.4635, 0.6716], ["Ti", 0.2156, 0.8959, 0.4038], ["O", 0.4889, 0.5052, 0.6053], ["O", 0.3837, 0.4385, 0.7979], ["Ti", 0.2185, 0.8211, 0.5231], ["O", 0.2134, 0.2505, 0.4199], ["O", 0.0981, 0.9394, 0.8066], ["Ti", 0.6956, 0.257, 0.5985], ["Ti", 0.8038, 0.7449, 0.5787], ["O", 0.6761, 0.7493, 0.7558], ["Ti", 0.103, 0.0925, 0.8115], ["O", 0.1391, 0.7549, 0.3592], ["Ti", 0.3057, 0.2898, 0.3548], ["O", 0.5353, 0.8488, 0.6018], ["O", 0.9037, 0.6781, 0.8026], ["O", 0.2387, 0.3339, 0.5769], ["O", 0.5905, 0.0552, 0.444], ["O", 0.6741, 0.3554, 0.5204], ["O", 0.0097, 0.4867, 0.7248], ["O", 0.4697, 0.3838, 0.3712], ["Ti", 0.7853, 0.5595, 0.8418], ["O", 0.7959, 0.2285, 0.8077], ["O", 0.9546, 0.0831, 0.8193], ["Ti", 0.6808, 0.2789, 0.8029], ["O", 0.0797, 0.435, 0.6126], ["O", 0.7397, 0.806, 0.4306], ["O", 0.2538, 0.6388, 0.4244], ["O", 0.1322, 0.1394, 0.6369], ["H", 0.7289, 0.4107, 0.3051], ["H", 0.3684, 0.9024, 0.3289], ["H", 0.3062, 0.1094, 0.3142], ["H", 0.8749, 0.0585, 0.2182], ["H", 0.5792, 0.3268, 0.8816], ["H", 0.2175, 0.7057, 0.876], ["H", 0.2867, 0.5572, 0.89], ["H", 0.9294, 0.7043, 0.9033]]}, "structure_after_r2scan": {"lattice_angstrom": [[12.271, 0.0, 0.0], [-6.135, 10.627, 0.0], [0.0, 0.0, 24.679]], "sites_fractional": [["Mo", 0.18, 0.6552, 0.0777], ["Te", 0.8235, 0.3255, 0.9981], ["Te", 0.8224, 0.3212, 0.1518], ["Mo", 0.3033, 0.9687, 0.0756], ["Te", 0.9967, 0.6565, 0.014], ["Te", 0.9918, 0.6558, 0.1431], ["Mo", 0.1779, 0.1552, 0.0746], ["Te", 0.8235, 0.8203, 0.9986], ["Te", 0.822, 0.8222, 0.1512], ["Mo", 0.3015, 0.4662, 0.0757], ["Te", 0.9918, 0.158, 0.008], ["Te", 0.993, 0.1583, 0.1367], ["Mo", 0.4907, 0.8416, 0.0748], ["Te", 0.1577, 0.4905, 0.9992], ["Te", 0.1555, 0.4855, 0.1533], ["Mo", 0.4887, 0.3407, 0.0765], ["Te", 0.1557, 0.9869, 0.9986], ["Te", 0.1564, 0.9891, 0.1521], ["Mo", 0.6736, 0.6554, 0.0753], ["Te", 0.3248, 0.3221, 0.9986], ["Te", 0.3219, 0.3203, 0.1529], ["Mo", 0.8052, 0.9706, 0.0738], ["Te", 0.4876, 0.6537, 0.0097], ["Te", 0.4874, 0.6541, 0.1407], ["Mo", 0.676, 0.1565, 0.0742], ["Te", 0.3227, 0.8211, 0.9999], ["Te", 0.327, 0.8246, 0.1527], ["Mo", 0.8052, 0.471, 0.0762], ["Te", 0.4885, 0.1558, 0.0099], ["Te", 0.4902, 0.155, 0.1408], ["Mo", 0.9904, 0.8408, 0.076], ["Te", 0.6547, 0.4874, 0.0005], ["Te", 0.6566, 0.4901, 0.1524], ["Mo", 0.9898, 0.3439, 0.0748], ["Te", 0.6568, 0.9893, 0.9977], ["Te", 0.6574, 0.9898, 0.1503], ["O", 0.5047, 0.8264, 0.3751], ["O", 0.7504, 0.0131, 0.7491], ["Ti", 0.2675, 0.3792, 0.8288], ["O", 0.0942, 0.7968, 0.4602], ["O", 0.0565, 0.7357, 0.7206], ["O", 0.9552, 0.1866, 0.5894], ["O", 0.1615, 0.1682, 0.7451], ["O", 0.9179, 0.5594, 0.5133], ["Ti", 0.6223, 0.7692, 0.3739], ["O", 0.371, 0.2994, 0.6738], ["O", 0.2541, 0.6084, 0.7495], ["Ti", 0.1371, 0.0969, 0.4548], ["Ti", 0.6451, 0.495, 0.3675], ["O", 0.7096, 0.4847, 0.3032], ["O", 0.2945, 0.4632, 0.4774], ["Ti", 0.1332, 0.4409, 0.7352], ["O", 0.3721, 0.9134, 0.5593], ["Ti", 0.9278, 0.673, 0.4661], ["O", 0.2066, 0.0911, 0.5197], ["O", 0.5419, 0.1202, 0.8017], ["O", 0.9916, 0.2645, 0.2852], ["O", 0.3238, 0.915, 0.458], ["O", 0.0597, 0.4194, 0.5059], ["O", 0.7531, 0.9162, 0.3457], ["Ti", 0.6619, 0.4397, 0.6911], ["Ti", 0.3825, 0.4562, 0.5406], ["Ti", 0.5554, 0.9479, 0.5473], ["O", 0.825, 0.4537, 0.7973], ["O", 0.8303, 0.0666, 0.4496], ["O", 0.6934, 0.9541, 0.8444], ["Ti", 0.7572, 0.1527, 0.4204], ["Ti", 0.0971, 0.3021, 0.6284], ["O", 0.2636, 0.8563, 0.6605], ["O", 0.945, 0.5559, 0.4137], ["O", 0.6568, 0.7375, 0.5436], ["O", 0.4026, 0.6194, 0.5488], ["O", 0.8475, 0.7404, 0.5084], ["O", 0.0594, 0.3546, 0.3992], ["O", 0.7501, 0.5855, 0.4352], ["O", 0.4857, 0.6993, 0.8068], ["Ti", 0.9977, 0.9705, 0.6451], ["Ti", 0.4643, 0.9142, 0.4208], ["Ti", 0.9184, 0.5798, 0.7445], ["Ti", 0.0895, 0.7711, 0.6402], ["Ti", 0.3746, 0.6491, 0.4718], ["O", 0.1803, 0.6644, 0.5311], ["O", 0.2867, 0.8586, 0.7813], ["O", 0.4208, 0.31, 0.5517], ["O", 0.6294, 0.6366, 0.3483], ["O", 0.8605, 0.3789, 0.5856], ["Ti", 0.6651, 0.668, 0.4781], ["O", 0.3181, 0.0623, 0.7405], ["O", 0.2065, 0.0392, 0.4022], ["O", 0.2318, 0.2225, 0.851], ["Ti", 0.7814, 0.4151, 0.4526], ["O", 0.6545, 0.3539, 0.8648], ["Ti", 0.3894, 0.992, 0.6265], ["Ti", 0.893, 0.0715, 0.5376], ["Ti", 0.0317, 0.5169, 0.5542], ["O", 0.9822, 0.0885, 0.3579], ["O", 0.6108, 0.34, 0.6254], ["Ti", 0.1221, 0.3419, 0.4643], ["Ti", 0.4435, 0.01, 0.7518], ["O", 0.6327, 0.5622, 0.8319], ["Ti", 0.8708, 0.9712, 0.4058], ["O", 0.792, 0.6193, 0.7167], ["O", 0.6922, 0.7485, 0.6423], ["O", 0.852, 0.5983, 0.9095], ["O", 0.1271, 0.3709, 0.8002], ["O", 0.9828, 0.9549, 0.4486], ["Ti", 0.7876, 0.7632, 0.7002], ["O", 0.0467, 0.179, 0.4923], ["Ti", 0.6019, 0.4254, 0.5586], ["Ti", 0.9216, 0.3867, 0.6608], ["Ti", 0.2561, 0.1424, 0.6949], ["O", 0.6806, 0.3653, 0.3977], ["Ti", 0.8197, 0.0942, 0.8107], ["O", 0.7265, 0.0202, 0.5407], ["O", 0.827, 0.4658, 0.6846], ["O", 0.7282, 0.5748, 0.588], ["O", 0.5739, 0.0988, 0.579], ["Ti", 0.167, 0.8936, 0.752], ["O", 0.9244, 0.7875, 0.6375], ["O", 0.0005, 0.2939, 0.6905], ["O", 0.1232, 0.9556, 0.6841], ["O", 0.9082, 0.9484, 0.5763], ["O", 0.5012, 0.0509, 0.6838], ["Ti", 0.5232, 0.6945, 0.6119], ["O", 0.3258, 0.4868, 0.8844], ["O", 0.8286, 0.2986, 0.4571], ["O", 0.2946, 0.1912, 0.3063], ["O", 0.4897, 0.8811, 0.7603], ["O", 0.3768, 0.9542, 0.3612], ["Ti", 0.8773, 0.1067, 0.3101], ["O", 0.2615, 0.4028, 0.3249], ["O", 0.5128, 0.6561, 0.4407], ["Ti", 0.548, 0.5928, 0.783], ["O", 0.3238, 0.0983, 0.6219], ["O", 0.8974, 0.9386, 0.7008], ["O", 0.4489, 0.6426, 0.676], ["Ti", 0.6278, 0.8688, 0.7826], ["O", 0.5457, 0.5064, 0.5054], ["O", 0.033, 0.6155, 0.6203], ["O", 0.6176, 0.3273, 0.742], ["O", 0.2316, 0.412, 0.6824], ["O", 0.1067, 0.5343, 0.323], ["O", 0.2794, 0.6871, 0.8608], ["Ti", 0.1062, 0.3862, 0.3283], ["O", 0.4712, 0.8296, 0.4866], ["O", 0.7645, 0.2376, 0.6637], ["O", 0.1244, 0.8481, 0.5717], ["Ti", 0.2715, 0.1895, 0.5778], ["O", 0.5659, 0.5199, 0.714], ["Ti", 0.3459, 0.7337, 0.7926], ["Ti", 0.1069, 0.6134, 0.3843], ["O", 0.8405, 0.0176, 0.2479], ["O", 0.7742, 0.1531, 0.349], ["Ti", 0.4059, 0.4676, 0.6807], ["Ti", 0.2169, 0.9007, 0.4026], ["O", 0.4775, 0.5077, 0.6095], ["O", 0.3813, 0.4532, 0.7724], ["Ti", 0.2182, 0.824, 0.5223], ["O", 0.2177, 0.2565, 0.4216], ["O", 0.1008, 0.9417, 0.8047], ["Ti", 0.6975, 0.2545, 0.6031], ["Ti", 0.7991, 0.7444, 0.5788], ["O", 0.6863, 0.7579, 0.7574], ["Ti", 0.1087, 0.0964, 0.8108], ["O", 0.1384, 0.7624, 0.3576], ["Ti", 0.3139, 0.3046, 0.3575], ["O", 0.5311, 0.848, 0.6033], ["O", 0.9056, 0.6755, 0.8051], ["O", 0.2321, 0.3308, 0.5732], ["O", 0.5929, 0.0616, 0.442], ["O", 0.6725, 0.3623, 0.5165], ["O", 0.0142, 0.4912, 0.7252], ["O", 0.4763, 0.3908, 0.3759], ["Ti", 0.7823, 0.5541, 0.843], ["O", 0.7981, 0.2301, 0.8141], ["O", 0.9644, 0.0915, 0.8266], ["Ti", 0.6822, 0.2791, 0.8032], ["O", 0.078, 0.4371, 0.6115], ["O", 0.7362, 0.8086, 0.4316], ["O", 0.2532, 0.6469, 0.4249], ["O", 0.1339, 0.143, 0.6353], ["H", 0.7348, 0.4223, 0.2991], ["H", 0.3714, 0.9116, 0.3276], ["H", 0.3242, 0.1323, 0.3102], ["H", 0.8997, 0.0642, 0.2188], ["H", 0.5734, 0.3215, 0.8819], ["H", 0.2849, 0.7397, 0.8911], ["H", 0.3212, 0.5644, 0.884], ["H", 0.9386, 0.6652, 0.9115]]}, "definitions": "The barrier for holes is the channel's valence edge less the insulator's, and that for electrons is the insulator's conduction edge less the channel's. By our own rule, the glass's valence edge passes over one filled level for every 20 anions, which in oxides usually puts it 0.2 to 0.7 eV under the highest, and with nitrogen can put it further. Its conduction edge passes over up to as many empty levels that are spread over fewer than ten atoms.", "run_times": ["r²SCAN and HSE06 on the channel in our DFT code, 2 runs (3 to 12 atoms): 17 to 235 s each on 16 vCPUs (AMD EPYC, Intel Xeon).", "melt, quench and vibrations of the glass with PET-MAD, 6 runs (105 atoms): 1,273 to 3,228 s each on 4 vCPUs (AMD EPYC, Intel Xeon).", "r²SCAN relaxation of the glass in our DFT code, 6 runs (105 atoms): 143 to 1,404 s each on 16 vCPUs (AMD EPYC, Intel Xeon).", "levels of the glass in our DFT code, once with HSE06 and twice with dielectric-dependent PBE0, 6 runs (105 atoms): 282 to 732 s each on 16 vCPUs (AMD EPYC).", "melt and quench of the film with PET-MAD, 16 runs (153 atoms): 1,891 to 3,538 s each on 4 vCPUs (AMD EPYC).", "relaxation of the sheet on the film with PET-MAD and D3, 16 runs (189 atoms): 398 to 730 s each on 4 vCPUs (AMD EPYC, Intel Xeon).", "r²SCAN+rVV10 relaxation of the stack in our DFT code, 16 runs (189 atoms): 118 to 312 s each on 16 vCPUs (AMD EPYC, Intel Xeon)."]}